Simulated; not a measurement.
{"formula": "K3In3RhO8", "space_group": "R-3m", "property": "magnetocrystalline anisotropy and orbital moments", "method": {"name": "r²SCAN with spin–orbit coupling", "program": "dft", "known_error": "Our tests hardly cover such a crystal, and so don't give its error."}, "notes": ["These values belong to the calculated collinear order, which may well not be the real one, and another order would have others.", "With 4d and 5d ions we have set three insulators against measurements, whose sizes are uncertain by a factor of two or three. For SrRu₂O₆ and NaOsO₃ r²SCAN gave the measured easy axis, but a smaller size, by up to about five times, or fifteen with canting left out. For (NH₄)₂ReF₆, with rubidium standing in for its ammonium, it gave about twice the size that a powder's susceptibility suggests, and the other sign.", "The finest k-mesh has 245 points, with a smearing of 0.1 eV.", "The anisotropy is for 0 K, and includes the dipolar energy.", "An element's sites are numbered as they come in the structure.", "The remaining notes are on the crystal's structure and ground state.", "r²SCAN can choose the wrong magnetic order, or give one to a crystal that really has none."], "caution": "Some of these results are doubtful; see the notes after them.", "values": {"anisotropy_constant_MJ_per_m3": -2.68, "anisotropy_energy_meV_per_magnetic_atom": -3.7, "easy_plane_at_right_angles_to": "c", "direction_is_clear_of_the_known_error": null, "spin_magnetisation_T": 0.05}, "structure": {"cell": {"a": 6.484, "c": 18.445}, "sites": [["K", "9d", 0.5, 0, 0.5], ["In", "9e", 0.5, 0, 0], ["Rh", "3a", 0, 0, 0], ["O", "6c", 0, 0, 0.2726], ["O", "18h", 0.1549, 0.8451, 0.0575]], "relaxed_in": "r²SCAN", "starting_structure": "a calculated one from the Alexandria database"}, "ground_state": {"method": "r²SCAN", "program": "dft", "energy_above_hull_meV_per_atom": 18, "magnetic_order": "ferromagnetic", "kind_of_order_is_decided_in_this_method": false}, "notes_on_the_results": {"notes": ["These values may be far off, even in sign, since it is an insulator whose Rh has 3 of one spin's d orbitals, and 2 of the other's, over 80% full.", "The anisotropy is from self-consistent runs with spin–orbit coupling, since second variation fails for it. In r²SCAN, without the coupling, the spin moments within atomic spheres are Rh 0.58, O1 0.03, O2 0.03 μB. Without spin–orbit coupling, and on a rough k-mesh, the gap is about 0.2 eV. With the coupling, the narrowest in the self-consistent runs is 0.16 eV.", "The spins come out lying in the plane at right angles to c. Along c they cost 3.74 meV per magnetic atom more, so K = −2.68 MJ/m³.", "No orbital moments are given, since they come from second variation, which fails for this crystal.", "The anisotropy field 2|K|/M would be 129.2 T, but no field, magnetic hardness or energy product is given as a value where μ₀M is under 0.2 T.", "The remaining notes are on the crystal's structure and ground state.", "The magnetic order is undecided, since the lowest states are too close to rank with confidence.", "The gap depends on the order: in r²SCAN and on the same k-points, another state, with opposed spins and no net moment, has a gap that is 0.10 eV wider.", "Without a U, the gap in r²SCAN of a compound with moments on an open d shell can be several times too narrow.", "The ground state leaves out spin–orbit coupling, which is strong on Rh, and can change or remove the moments, and with them the order and any gap."]}, "run_times": {"this_property": ["r²SCAN single point with force-theorem magnetic anisotropy (15 atoms, 108 k-points, spin-polarised): 33 s on 16 vCPUs (Intel Xeon).", "r²SCAN single point with force-theorem magnetic anisotropy, stopped by an error (15 atoms, 200 k-points, spin-polarised): 1.9 min on 16 vCPUs (Intel Xeon).", "r²SCAN single point (15 atoms, 108 k-points, spin-polarised): 89 s on 4 vCPUs (Intel Xeon).", "r²SCAN single point (15 atoms, 200 k-points, spin-polarised): 74 s on 16 vCPUs (Intel Xeon).", "pymatgen, Ewald sums of magnetic dipoles: 1 s on 4 vCPUs (AMD EPYC).", "r²SCAN+SOC single point, 4 runs (15 atoms): from 4.0 min (200 k-points) to 9.6 min (245 k-points) on 16 vCPUs (Intel Xeon), summing to 27 min.", "Together these used 8.2 vCPU-hours."]}}